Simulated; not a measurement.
{"formula": "Ba6Mg11F34", "space_group": "P-1", "property": "dielectric response", "method": {"name": "r²SCAN perturbation theory, at 0 K", "program": "dft", "known_error": "In our tests against measurements, in r²SCAN, electronic permittivities of main-group and closed-shell compounds were typically 4% too high (65 crystals), and static ones under 20 were 4% off (85, mostly measured at room temperature)."}, "notes": ["The indices and the reflectance, at normal incidence, hold well below the gap and above the vibrations, and the polarisability is by Clausius and Mossotti's relation. A single permittivity is a mean over directions, and the single index and the reflectance follow from the mean electronic permittivity. The principal indices are listed lowest first, and the birefringence is their spread.", "Tensors have x along a and y in the plane of a and b, and a Born tensor is that of the atom at its site's listed position, with a row for each direction of the field. An element's sites are numbered in the structure's order.", "The listed frequencies are harmonic, at Γ and transverse, with each degenerate set given once. Stability away from Γ wasn't calculated.", "The remaining notes are on the crystal's structure and ground state.", "The gap of a halide in r²SCAN is typically 25 to 35% too narrow, by our tests."], "structure": {"cell": {"a": 7.495, "b": 9.895, "c": 10.016, "alpha": 81.48, "beta": 72.27, "gamma": 71.82}, "sites": [["Ba", "2i", 0.212, 0.6358, 0.8444], ["Ba", "2i", 0.3257, 0.3454, 0.5314], ["Ba", "2i", 0.3615, 0.0959, 0.2305], ["Mg", "1a", 0, 0, 0], ["Mg", "2i", 0.1071, 0.7504, 0.5103], ["Mg", "2i", 0.1836, 0.4877, 0.2076], ["Mg", "2i", 0.1905, 0.0043, 0.6848], ["Mg", "2i", 0.2696, 0.2549, 0.8918], ["Mg", "2i", 0.3036, 0.7525, 0.1997], ["F", "2i", 0.0512, 0.371, 0.3601], ["F", "2i", 0.0554, 0.8641, 0.6704], ["F", "2i", 0.0603, 0.8926, 0.174], ["F", "2i", 0.0729, 0.4016, 0.8172], ["F", "2i", 0.1164, 0.1445, 0.0257], ["F", "2i", 0.1424, 0.1367, 0.5258], ["F", "2i", 0.156, 0.6266, 0.3492], ["F", "2i", 0.1999, 0.3719, 0.0569], ["F", "2i", 0.2401, 0.8968, 0.8666], ["F", "2i", 0.2648, 0.8539, 0.3647], ["F", "2i", 0.3072, 0.62, 0.0754], ["F", "2i", 0.3209, 0.1349, 0.7346], ["F", "2i", 0.3283, 0.6127, 0.5662], ["F", "2i", 0.42, 0.3602, 0.245], ["F", "2i", 0.4429, 0.3681, 0.7693], ["F", "2i", 0.4443, 0.882, 0.5967], ["F", "2i", 0.4785, 0.8619, 0.0719]], "relaxed_in": "r²SCAN", "starting_structure": "a measured one from the Crystallography Open Database"}, "values": {"static_permittivity": 8.63, "electronic_permittivity": 2.18, "ionic_permittivity": 6.45, "refractive_index": 1.48, "principal_refractive_indices": [1.472, 1.475, 1.483], "birefringence": 0.011, "reflectance_below_the_gap": 0.037, "electronic_polarisability_Å3_per_formula_unit": 45.2, "static_permittivity_tensor": [[8.79, -0.19, -0.25], [-0.19, 8.36, -0.17], [-0.25, -0.17, 8.74]], "electronic_permittivity_tensor": [[2.17, 0.01, 0], [0.01, 2.19, 0.01], [0, 0.01, 2.19]], "born_charges_e": [{"site": "Ba1", "mean": 2.61, "tensor": [[2.57, 0.02, -0.02], [0.04, 2.62, 0.06], [-0.01, 0.05, 2.65]]}, {"site": "Ba2", "mean": 2.6, "tensor": [[2.47, 0.13, -0.01], [0.13, 2.65, 0.09], [-0.03, 0.12, 2.69]]}, {"site": "Ba3", "mean": 2.61, "tensor": [[2.68, 0.05, 0.09], [0.04, 2.63, 0.07], [0.1, 0.05, 2.53]]}, {"site": "Mg1", "mean": 2.03, "tensor": [[1.93, 0.05, -0.01], [0.06, 2.04, 0.1], [-0.01, 0.09, 2.11]]}, {"site": "Mg2", "mean": 2.01, "tensor": [[2.06, -0.04, -0.01], [-0.02, 1.92, -0.02], [-0.01, 0, 2.05]]}, {"site": "Mg3", "mean": 2.0, "tensor": [[2.01, -0.04, 0.09], [0, 2.01, -0.04], [0.05, -0.04, 1.98]]}, {"site": "Mg4", "mean": 2.04, "tensor": [[2.05, 0.03, -0.05], [0, 2.1, -0.05], [-0.03, -0.07, 1.96]]}, {"site": "Mg5", "mean": 1.98, "tensor": [[1.86, -0.02, -0.05], [-0.04, 2.0, 0], [-0.03, 0.01, 2.09]]}, {"site": "Mg6", "mean": 2.02, "tensor": [[2.09, 0.04, 0.01], [0.01, 2.02, -0.03], [0, -0.01, 1.95]]}, {"site": "F1", "mean": -1.11, "tensor": [[-1.19, -0.01, 0.04], [-0.02, -1.06, 0.08], [0.04, 0.08, -1.1]]}, {"site": "F2", "mean": -1.1, "tensor": [[-1.19, -0.05, -0.03], [-0.04, -1.1, -0.01], [-0.05, -0.02, -1.01]]}, {"site": "F3", "mean": -1.04, "tensor": [[-1.05, 0.18, -0.01], [0.19, -1.03, 0.02], [-0.02, 0.02, -1.05]]}, {"site": "F4", "mean": -1.1, "tensor": [[-1.13, 0.11, 0], [0.1, -1.09, 0], [0, 0.01, -1.08]]}, {"site": "F5", "mean": -1.09, "tensor": [[-1.13, -0.07, 0.05], [-0.07, -1.1, -0.05], [0.05, -0.04, -1.04]]}, {"site": "F6", "mean": -1.09, "tensor": [[-1.1, 0.01, -0.03], [0.01, -1.05, 0.11], [-0.02, 0.1, -1.13]]}, {"site": "F7", "mean": -1.08, "tensor": [[-0.97, -0.11, -0.02], [-0.12, -1.12, -0.09], [0, -0.08, -1.16]]}, {"site": "F8", "mean": -1.11, "tensor": [[-0.99, -0.03, -0.05], [-0.03, -1.12, -0.05], [-0.04, -0.07, -1.21]]}, {"site": "F9", "mean": -1.11, "tensor": [[-1.12, -0.06, 0.11], [-0.05, -1.18, -0.04], [0.11, -0.03, -1.04]]}, {"site": "F10", "mean": -1.08, "tensor": [[-0.99, -0.15, 0.09], [-0.15, -1.14, 0.13], [0.09, 0.12, -1.12]]}, {"site": "F11", "mean": -1.09, "tensor": [[-1.0, -0.13, -0.21], [-0.12, -0.95, 0.02], [-0.21, 0.01, -1.31]]}, {"site": "F12", "mean": -1.13, "tensor": [[-0.99, -0.03, -0.08], [-0.02, -1.31, 0.07], [-0.09, 0.09, -1.09]]}, {"site": "F13", "mean": -1.19, "tensor": [[-1.26, -0.06, 0.08], [-0.08, -1.13, -0.04], [0.08, -0.05, -1.18]]}, {"site": "F14", "mean": -1.18, "tensor": [[-1.35, 0, 0.06], [-0.02, -1.06, 0.01], [0.07, 0.02, -1.12]]}, {"site": "F15", "mean": -1.11, "tensor": [[-1.11, 0.09, -0.04], [0.09, -1.2, -0.02], [-0.05, -0.01, -1.03]]}, {"site": "F16", "mean": -1.16, "tensor": [[-1.16, 0.11, -0.07], [0.12, -1.22, -0.26], [-0.07, -0.26, -1.09]]}, {"site": "F17", "mean": -1.11, "tensor": [[-1.01, 0.01, 0.06], [0.03, -1.11, -0.03], [0.07, -0.05, -1.2]]}], "infrared_active_frequencies_cm-1": [65, 72, 79, 84, 88, 94, 97, 106, 110, 118, 128, 130, 137, 145, 147, 159, 163, 167, 179, 181, 186, 190, 194, 197, 202, 212, 216, 219, 221, 224, 228, 237, 242, 254, 256, 263, 267, 270, 278, 284, 287, 293, 295, 302, 311, 314, 319, 333, 338, 342, 349, 356, 367, 382, 388, 396, 406, 411, 420, 423, 426, 445, 451, 456, 459, 469, 474, 477, 485, 485, 509, 520, 524, 543, 546], "permittivity_that_each_adds": [0.25, 0.24, 0.25, 0.23, 0.54, 0.37, 0.37, 0.64, 0.21, 0.32, 0.14, 0.12, 0.15, 0.04, 0.16, 0.15, 0.04, 0.02, 0.01, 0.02, 0.01, 0.02, 0.06, 0.02, 0.08, 0.03, 0.05, 0.03, 0.01, 0.01, 0.02, 0.02, 0.02, 0.18, 0.02, 0.02, 0.07, 0.07, 0.03, 0.04, 0.03, 0.08, 0.01, 0.07, 0.07, 0.04, 0.04, 0.03, 0.0, 0.02, 0.04, 0.07, 0.02, 0.02, 0.04, 0.05, 0.02, 0.01, 0.01, 0.15, 0.02, 0.06, 0.09, 0.02, 0.05, 0.03, 0.08, 0.03, 0.01, 0.04, 0.05, 0.02, 0.03, 0.01, 0.01], "other_optical_frequencies_cm-1": [59, 66, 67, 71, 75, 83, 84, 90, 97, 105, 112, 115, 122, 135, 140, 149, 154, 161, 161, 170, 175, 182, 184, 190, 193, 199, 203, 211, 213, 219, 226, 230, 237, 240, 250, 253, 257, 258, 264, 271, 279, 285, 292, 296, 301, 311, 320, 325, 326, 338, 347, 350, 357, 364, 369, 373, 381, 397, 408, 419, 431, 439, 444, 447, 450, 461, 462, 474, 485, 485, 497, 506, 533, 544, 550], "highest_polar_longitudinal_frequency_cm-1": 586}, "ground_state": {"method": "r²SCAN", "program": "dft", "energy_above_hull_meV_per_atom": 2, "magnetic_order": "none"}, "notes_on_the_results": {"notes": ["Of the 6.45 that the ions add to the mean permittivity, 0.64 comes from the vibration at 106 cm⁻¹ (kinetic energy 51% F, 38% Ba and 11% Mg) and 0.54 from that at 88 cm⁻¹ (47% F and 45% Ba). The lowest vibration that adds 0.1 or more is at 65 cm⁻¹ (77% Ba and 19% F), and adds 0.25. The polar vibrations' mean frequency, weighted by what each adds and taken over inverse squares, is 114 cm⁻¹.", "The lowest optical vibration's kinetic energy is 84% Ba and 13% F, and the highest one's 52% F and 47% Mg.", "The structure's symmetry forbids piezoelectricity."]}, "run_times": {"this_property": ["r²SCAN DFPT Γ-point phonons, permittivity and Born charges with their ground state (51 atoms, 18 k-points, further k-points of its own for the field's response): 3.9 min on 16 vCPUs (AMD EPYC)."]}}